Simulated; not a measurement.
{"series": "Loss of AsH3 from MMe3(AsH3) as a neutral molecule, in the gas", "what_changes": "the central atom, M", "about": "These values are gathered from the members' own records, and the series may have further members that aren't given here. A pair of members is compared in the methods that have both. The methods disagree on it if two put it in opposite orders, each by more than any stated margin, and it's otherwise too close to tell if one is within that margin. Signs are counted likewise. A percentage is null where the mean size is within the margin. Agreement between methods doesn't show that they're right.", "quantities": [{"quantity": "the reaction's enthalpy at 298 K, in kJ/mol", "methods_and_checks": ["Single points, in Gaussian bases, on PBE0-D3(BJ) structures, with shared vibrational and spin–orbit terms. CCSD(T) is in a triple-zeta basis, with MP2's correction to quadruple zeta. A member may never have been made. The check that follows covers only the members that are marked as within it. On 25 measured binding enthalpies of neutral ligands (mostly CO on transition metals, and amines and ethers on group 13), ωB97M-V is off by a mean of 13 kJ/mol (12%), and misses the marks that were set beforehand."], "members": [{"member": "BMe3(AsH3)", "note": "It's within the check. In the lowest form found, AsH3 is only loosely held, over 1.3 times the sum of the covalent radii from the centre.", "ωB97M-V": 3.8, "PBE0-D3(BJ)": 4.6, "r²SCAN-D4": 3.1, "ωB97M(2)": 2.9, "CCSD(T)": 4.6}, {"member": "AlMe3(AsH3)", "note": "It's within the check.", "ωB97M-V": 29.3, "PBE0-D3(BJ)": 36.6, "r²SCAN-D4": 32.5, "ωB97M(2)": 30.4, "CCSD(T)": 31.1}, {"member": "GaMe3(AsH3)", "note": "It's within the check.", "ωB97M-V": 20.2, "PBE0-D3(BJ)": 25.0, "r²SCAN-D4": 22.9, "ωB97M(2)": 22.7, "CCSD(T)": 22.9}], "agreement": {"margin": 4.0, "all methods": {"on_each_member's_sign": {"agree": 2, "disagree": 0, "too_close_to_tell": 1}, "on_each_pair's_order": {"agree": 3, "disagree": 0}}, "PBE0-D3(BJ) against ωB97M-V": {"on_each_member's_sign": {"agree": 2, "disagree": 0, "too_close_to_tell": 1}, "on_each_pair's_order": {"agree": 3, "disagree": 0}, "mean_difference": 4.3, "mean_absolute_difference_as_percent_of_the_mean_size": 24.2, "mean_absolute_difference_in_changes_between_members_as_percent_of_their_mean_size": 25.5}, "r²SCAN-D4 against ωB97M-V": {"on_each_member's_sign": {"agree": 2, "disagree": 0, "too_close_to_tell": 1}, "on_each_pair's_order": {"agree": 3, "disagree": 0}, "mean_difference": 1.73, "mean_absolute_difference_as_percent_of_the_mean_size": 12.4, "mean_absolute_difference_in_changes_between_members_as_percent_of_their_mean_size": 15.3}, "ωB97M(2) against ωB97M-V": {"on_each_member's_sign": {"agree": 2, "disagree": 0, "too_close_to_tell": 1}, "on_each_pair's_order": {"agree": 3, "disagree": 0}, "mean_difference": 0.9, "mean_absolute_difference_as_percent_of_the_mean_size": 8.4, "mean_absolute_difference_in_changes_between_members_as_percent_of_their_mean_size": 13.3}, "CCSD(T) against ωB97M-V": {"on_each_member's_sign": {"agree": 2, "disagree": 0, "too_close_to_tell": 1}, "on_each_pair's_order": {"agree": 3, "disagree": 0}, "mean_difference": 1.77, "mean_absolute_difference_as_percent_of_the_mean_size": 9.9, "mean_absolute_difference_in_changes_between_members_as_percent_of_their_mean_size": 7.5}}}, {"quantity": "the length of the bond that breaks, in Å", "methods_and_checks": ["Relaxed in PBE0-D3(BJ), in the DFT code. On 33 measured gas-phase bond lengths, PBE0-D3(BJ) is off by a mean of 0.009 Å (0.5%), and passes the marks that were set beforehand."], "members": [{"member": "AlMe3(AsH3)", "PBE0-D3(BJ)": 2.713}, {"member": "GaMe3(AsH3)", "PBE0-D3(BJ)": 2.795}]}]}